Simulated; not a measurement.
{"series": "Core levels after a step on β-Si₃N₄(0001) with 6.0 NH₂ and 6.0 NH per nm²: first M(NEtMe)₄ binds at N–H and loses NEtMe as HNEtMe; and in this step NH₃ replaces the grafted group's NEtMe with NH₂, releasing HNEtMe", "what_changes": "the central atom M", "about": "These values are gathered from the members' own records, and the series may have further members that aren't given here. A pair of members is compared in the methods that have both. The methods disagree on it if two put it in opposite orders, each by more than any stated margin, and it's otherwise too close to tell if one is within that margin. Signs are counted likewise. A percentage is null where the mean size is within the margin. Agreement between methods doesn't show that they're right.", "quantities": [{"quantity": "N 1s binding energy from the clean face's vacuum level, in eV", "methods_and_checks": ["Plane-wave PAW DFT in VASP 6.6.1, as the difference of total energies with and without a core hole, corrected on a surface for the hole's periodic images. Each functional takes the same structure, which r²SCAN+rVV10 in our DFT code relaxed, mostly from a learned potential's proposal. Each element's binding energies are tied to one measured line, so the functionals' agreement on their size shows little, and it's their changes between members that test them. The runs have a frozen core, and on our test molecules r²SCAN's 2p shifts of Al, Si, P and S were on average 6 to 7% larger than all-electron PySCF's, by up to 0.6 eV, and some metals' were off by as large a share or more. A small shift whose initial- and final-state parts nearly cancel can be off by a larger one. A member with unlike atoms of an element gives the sort that its note names. Unless the quantity names an element, that atom can be of another element from one member to the next, as the one that binds comes first. Outside metals each face has its own zero, its vacuum level, so a change of binding energy between faces includes that of their potentials, and spectra wouldn't show it as it stands. Members can differ in their site and coverage, and their own records have the known errors."], "members": [{"member": "Hf", "note": "1s of N in C6H18HfN3, bonded to 2 H and Hf; its sort is unchecked against measurements", "r²SCAN": 401.23, "HSE06": 401.24, "PBEsol": 401.3}, {"member": "Zr", "note": "1s of N in C6H18N3Zr, bonded to 2 H and Zr; its sort is unchecked against measurements", "r²SCAN": 401.11, "HSE06": 401.12, "PBEsol": 401.18}], "agreement": {"margin": 0.1, "all methods": {"on_each_member's_sign": {"agree": 2, "disagree": 0}, "on_each_pair's_order": {"agree": 1, "disagree": 0}}, "HSE06 against r²SCAN": {"on_each_member's_sign": {"agree": 2, "disagree": 0}, "on_each_pair's_order": {"agree": 1, "disagree": 0}, "mean_difference": 0.01, "mean_absolute_difference_as_percent_of_the_mean_size": 0.0, "mean_absolute_difference_in_changes_between_members_as_percent_of_their_mean_size": 0.0}, "PBEsol against r²SCAN": {"on_each_member's_sign": {"agree": 2, "disagree": 0}, "on_each_pair's_order": {"agree": 1, "disagree": 0}, "mean_difference": 0.07, "mean_absolute_difference_as_percent_of_the_mean_size": 0.0, "mean_absolute_difference_in_changes_between_members_as_percent_of_their_mean_size": 0.0}}}, {"quantity": "C 1s binding energy from the clean face's vacuum level, in eV", "methods_and_checks": ["Plane-wave PAW DFT in VASP 6.6.1, as the difference of total energies with and without a core hole, corrected on a surface for the hole's periodic images. Each functional takes the same structure, which r²SCAN+rVV10 in our DFT code relaxed, mostly from a learned potential's proposal. Each element's binding energies are tied to one measured line, so the functionals' agreement on their size shows little, and it's their changes between members that test them. The runs have a frozen core, and on our test molecules r²SCAN's 2p shifts of Al, Si, P and S were on average 6 to 7% larger than all-electron PySCF's, by up to 0.6 eV, and some metals' were off by as large a share or more. A small shift whose initial- and final-state parts nearly cancel can be off by a larger one. A member with unlike atoms of an element gives the sort that its note names. Unless the quantity names an element, that atom can be of another element from one member to the next, as the one that binds comes first. Outside metals each face has its own zero, its vacuum level, so a change of binding energy between faces includes that of their potentials, and spectra wouldn't show it as it stands. Members can differ in their site and coverage, and their own records have the known errors."], "members": [{"member": "Hf", "note": "1s of C in C6H18HfN3, bonded to 2 H, N and C; its sort is unchecked against measurements", "r²SCAN": 289.17, "HSE06": 289.19, "PBEsol": 289.21}, {"member": "Zr", "note": "1s of C in C6H18N3Zr, bonded to 3 H and N; its sort is unchecked against measurements", "r²SCAN": 289.24, "HSE06": 289.22, "PBEsol": 289.24}], "agreement": {"margin": 0.1, "all methods": {"on_each_member's_sign": {"agree": 2, "disagree": 0}, "on_each_pair's_order": {"agree": 0, "disagree": 0, "too_close_to_tell": 1}}, "HSE06 against r²SCAN": {"on_each_member's_sign": {"agree": 2, "disagree": 0}, "on_each_pair's_order": {"agree": 0, "disagree": 0, "too_close_to_tell": 1}, "mean_difference": 0.0, "mean_absolute_difference_as_percent_of_the_mean_size": 0.0, "mean_absolute_difference_in_changes_between_members_as_percent_of_their_mean_size": null}, "PBEsol against r²SCAN": {"on_each_member's_sign": {"agree": 2, "disagree": 0}, "on_each_pair's_order": {"agree": 0, "disagree": 0, "too_close_to_tell": 1}, "mean_difference": 0.02, "mean_absolute_difference_as_percent_of_the_mean_size": 0.0, "mean_absolute_difference_in_changes_between_members_as_percent_of_their_mean_size": null}}}, {"quantity": "shift from the substrate's own line, of a surface atom that the species has changed, in eV", "methods_and_checks": ["Plane-wave PAW DFT in VASP 6.6.1, as the difference of total energies with and without a core hole, corrected on a surface for the hole's periodic images. Each functional takes the same structure, which r²SCAN+rVV10 in our DFT code relaxed, mostly from a learned potential's proposal. Each element's binding energies are tied to one measured line, so the functionals' agreement on their size shows little, and it's their changes between members that test them. The runs have a frozen core, and on our test molecules r²SCAN's 2p shifts of Al, Si, P and S were on average 6 to 7% larger than all-electron PySCF's, by up to 0.6 eV, and some metals' were off by as large a share or more. A small shift whose initial- and final-state parts nearly cancel can be off by a larger one. A member with unlike atoms of an element gives the sort that its note names. Unless the quantity names an element, that atom can be of another element from one member to the next, as the one that binds comes first. Outside metals each face has its own zero, its vacuum level, so a change of binding energy between faces includes that of their potentials, and spectra wouldn't show it as it stands. Members can differ in their site and coverage, and their own records have the known errors."], "members": [{"member": "Hf", "note": "1s of surface N bonded to H and Si, and to Hf of the species; its sort is unchecked against measurements", "r²SCAN": -0.14, "HSE06": -0.13, "PBEsol": -0.13}, {"member": "Zr", "note": "1s of surface N bonded to H and Si, and to Zr of the species; its sort is unchecked against measurements", "r²SCAN": -0.26, "HSE06": -0.24, "PBEsol": -0.24}], "agreement": {"margin": 0.1, "all methods": {"on_each_member's_sign": {"agree": 2, "disagree": 0}, "on_each_pair's_order": {"agree": 1, "disagree": 0}}, "HSE06 against r²SCAN": {"on_each_member's_sign": {"agree": 2, "disagree": 0}, "on_each_pair's_order": {"agree": 1, "disagree": 0}, "mean_difference": 0.015, "mean_absolute_difference_as_percent_of_the_mean_size": 7.5, "mean_absolute_difference_in_changes_between_members_as_percent_of_their_mean_size": 8.3}, "PBEsol against r²SCAN": {"on_each_member's_sign": {"agree": 2, "disagree": 0}, "on_each_pair's_order": {"agree": 1, "disagree": 0}, "mean_difference": 0.015, "mean_absolute_difference_as_percent_of_the_mean_size": 7.5, "mean_absolute_difference_in_changes_between_members_as_percent_of_their_mean_size": 8.3}}}]}